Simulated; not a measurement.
{"formula": "Ca2MnIr3Si4", "space_group": "P-4m2", "property": "relaxed structure and formation energy", "method": {"name": "r²SCAN", "program": "dft", "known_error": "On magnetic metals in our tests, it missed measured formation enthalpies by 0.08 eV per atom and volumes by 2% on average. Its competing phases and elements may have used any of our builds. Put on one zero, their energies agreed within 0.13 meV per atom in nine of ten, but about one magnetic run in fifty ended in another state."}, "notes": ["A learned potential took the relaxation's first steps, and DFT finished it. No distortion of lower symmetry was looked for, except any that an order of spins or orbitals brings, so the crystal may be unstable against one.", "The values with spin–orbit coupling rest on a further run, with no atom moved and the spins started along c. All the others leave it out.", "The hull is built from a list of measured and predicted phases of these elements, in the same method. Most of those were relaxed by a learned potential and then loosely by DFT, which in a few left the potential's cell as it was.", "In our tests the cohesive energies of 22 transition metals missed by 0.4 eV per atom on average, and a compound carries its elements' errors in proportion.", "The states at the Fermi level are averaged over about 0.1 eV.", "A label such as Ir1 counts that element's sites, in the structure's order.", "The formation energy is relative to fcc Ca, antiferromagnetic δ-Mn (lower in r²SCAN than its usual form), fcc Ir and diamond Si.", "Our list of phases has no other structure of this formula, so none was compared.", "r²SCAN can give a metal moments that are too large, or that the real one lacks, and can choose the wrong order."], "structure": {"cell": {"a": 4.045, "c": 10.261}, "sites": [["Ca", "2g", 0, 0.5, 0.2507], ["Mn", "1a", 0, 0, 0], ["Ir", "1b", 0.5, 0.5, 0], ["Ir", "2g", 0, 0.5, 0.6264], ["Si", "1c", 0.5, 0.5, 0.5], ["Si", "1d", 0, 0, 0.5], ["Si", "2g", 0, 0.5, 0.8664]], "relaxed_in": "r²SCAN", "before_relaxation": {"source": "a calculated one from the Alexandria database", "space_group": "P-4m2", "cell": {"a": 4.093, "c": 10.139}, "sites": [["Ca", "2g", 0, 0.5, 0.2498], ["Mn", "1a", 0, 0, 0], ["Ir", "1b", 0.5, 0.5, 0], ["Ir", "2g", 0, 0.5, 0.627], ["Si", "1c", 0.5, 0.5, 0.5], ["Si", "1d", 0, 0, 0.5], ["Si", "2g", 0, 0.5, 0.8708]]}}, "values": {"formation_energy_eV_per_atom": -0.817, "energy_above_hull_meV_per_atom": 76, "cohesive_energy_eV_per_atom": 5.56, "band_gap_eV": 0.0, "states_at_fermi_level_per_eV_per_atom": 0.5, "unenhanced_sommerfeld_coefficient_mJ_per_K2_per_mol_of_atoms": 1.18, "density_g_per_cm3": 8.15, "volume_Å3_per_atom": 16.79, "magnetic_order": "antiferromagnetic", "kind_of_order_is_decided_in_this_method": true, "net_moment_μB_per_formula_unit": 0.0, "formation_energy_with_spin_orbit_eV_per_atom": -0.813, "band_gap_with_spin_orbit_eV": 0.0, "states_at_fermi_level_with_spin_orbit_per_eV_per_atom": 0.45, "dimensions_of_bonding": 3, "is_polar": false, "nearest_neighbours_Å": {"Ir–Si": 2.4, "Mn–Si": 2.44, "Ca–Si": 3.1}, "neighbours": {"Ca": "8 Si (4 at 3.10 and 4 at 3.26 Å), 6 Ir (4 at 3.13 and 2 at 3.27 Å) and 2 Mn at 3.27 Å", "Mn": "4 Si at 2.44 Å, 4 Ir at 2.86 Å and 4 Ca at 3.27 Å", "Ir1": "4 Si at 2.44 Å, 4 Mn at 2.86 Å and 4 Ca at 3.27 Å", "Ir2": "5 Si (4 at 2.40 and 1 at 2.46 Å) and 4 Ca at 3.13 Å", "Si1 and Si2": "4 Ir at 2.40 Å, 4 Si at 2.86 Å and 4 Ca at 3.26 Å", "Si3": "2 Mn at 2.44 Å, 3 Ir (2 at 2.44 and 1 at 2.46 Å) and 4 Ca at 3.10 Å"}, "shortest_distances_of_other_pairs_Å": {"Ir–Ir": 3.86}, "lowest_mixture_of_other_formulas": [{"formula": "CaIr2Si2", "space_group": "I4/mmm", "share_of_atoms": 0.5, "formation_energy_eV_per_atom": -1.022, "structure_is_by_analogy": true}, {"formula": "CaMnIrSi2", "space_group": "I-4m2", "share_of_atoms": 0.5, "formation_energy_eV_per_atom": -0.764, "structure_is_from": "Alexandria"}], "energy_above_that_mixture_meV_per_atom": 76}, "run_times": {"relaxation_and_ground_state": ["The learned potential PET-OMat, first guess at the structure, which DFT may not use (10 atoms): 9 s on 4 vCPUs (AMD EPYC).", "r²SCAN single point, 2 runs (10 atoms, spin-polarised): 16 s (64 k-points) and 25 s (256 k-points, light settings) on 4 vCPUs (AMD EPYC).", "r²SCAN single point, 10 runs (spin-polarised): from 14 s (20 atoms, 128 k-points, light settings) to 2.5 min (40 atoms, 216 k-points) on 16 vCPUs (AMD EPYC), summing to 6.0 min.", "r²SCAN relaxation, 2 runs (spin-polarised): 18 s (10 atoms, 256 k-points, 6 steps) and 89 s (40 atoms, 60 k-points, 5 steps) on 16 vCPUs (AMD EPYC).", "r²SCAN single point with band energies (20 atoms, 432 k-points, bands at 96 k-points, spin-polarised): 55 s on 16 vCPUs (AMD EPYC).", "r²SCAN single point with density of states (20 atoms, 50 k-points, 400-point k-mesh for the density of states, spin-polarised): 33 s on 16 vCPUs (AMD EPYC).", "r²SCAN+SOC single point with density of states (20 atoms, 50 k-points, 400-point k-mesh for the density of states): 56 s on 16 vCPUs (AMD EPYC).", "Together these used 2.8 vCPU-hours."]}}